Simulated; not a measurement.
{"material": "amorphous SiO₂/largely crystalline HfO₂ with an oxide layer of 50% Al and 50% Eu", "family": "dipole layers between amorphous silica and largely crystalline hafnia", "design": {"dopant": "Eu", "codopant": "Al", "share": 50}, "added_cations_1e14_per_cm2": {"Al": 3.63, "Eu": 3.63}, "method": "Learned potentials made this structure. NEP89 quenched the two films, and PET-MAD relaxed them, and then, with every mass set to 25 u, melted the middle of the stack at 5000 K, held it at 3200 K for 4.5 ps, cooled it to 1400 K in 9 ps and then to 100 K, and relaxed it. r²SCAN in VASP at 420 eV (PAW, Γ point, dipole correction) then relaxed it for up to 12 steps, towards 0.12 eV/Å. Atoms tagged 0 stayed where the potentials put them, and those tagged 2 moved as one body. A threshold shift is the vacuum step of a blank, which is the same stack with a layer of HfO₂, less this stack's. The learned potential is poor for open 4f shells, so it melted Y in place of Eu, and only the DFT relaxation tells the two apart. There Eu is trivalent, with its 4f electrons held in the core, so their levels are left out of the gap. Our DFT code has no PAW file of Eu, Gd or Yb with 4f in the core, so VASP calculated these cells. The undoped ones are our DFT code's.", "check_against_measurements": "This method missed its check: for six elements, differences between mean shifts were 0.32 V off, where 0.25 was allowed and predicting no change gives 0.44. That supports a large change's direction, and not its size. The other quantities are unchecked. Measured with Al alone, in other stacks: +40 mV for each 10¹⁴/cm² (Suarez-Segovia et al., IEEE Electron Device Letters), and +0.12 V for 0.56 nm of its oxide (Zheng et al., IEEE Transactions on Electron Devices, 2022). No measured shift was compared for Eu.", "limits": "There is no silicon channel, gate metal or fixed charge, and the layer was put at the interface by hand. The potentials have no explicit long-range electrostatics. PET-MAD's energies favour large dipoles more than r²SCAN's do, so it probably exaggerates differences between layers. The slab's free faces can set its gap. The melt's height is fixed by an assumed volume for each oxide, which the added thickness mostly repeats.", "note": "This is one small glass. Its step scatters from glass to glass by 0.6 to 1.2 V, depending on the layer, so only the mean of many is a prediction. A state's shares are of its weight inside VASP's PAW spheres, and another division would give other shares.", "zero_of_the_shifts": "The blank only adds HfO₂ to HfO₂, which should shift nothing, yet its vacuum step lies 0.26 ± 0.05 V from that of the stack with no layer, for an unknown cause. So the zero of these shifts is unsure by about that much, and those from the blank were mostly more negative than the measured ones. This layer's mean shift is negative from the blank and positive from the stack with no layer, so the calculation doesn't show which way it moves a threshold.", "threshold_shift_of_all_cells_V": {"mean": -0.202, "standard_error": 0.072, "cells": 128, "mean_from_the_stack_with_no_layer": 0.062}, "r2SCAN": {"vacuum_step_hafnia_less_silica_eV": -1.359, "slab_gap_eV": 4.541, "highest_filled_state_shares": {"O": 0.95, "Si": 0.0, "Hf": 0.05, "Al": 0.0, "Eu": 0.0}, "lowest_empty_state_shares": {"O": 0.14, "Si": 0.0, "Hf": 0.85, "Al": 0.0, "Eu": 0.01}, "threshold_shift_V": -0.331, "largest_force_left_eV_per_angstrom": 0.27, "dopants": {"Al": {"effective_coordination_number": 4.14, "oxygen_bond_angstrom": 1.794, "share_of_its_oxygens_on_Si": 0.5, "share_of_its_oxygens_on_Hf": 0.5}, "Eu": {"effective_coordination_number": 5.75, "oxygen_bond_angstrom": 2.345, "share_of_its_oxygens_on_Si": 0.29, "share_of_its_oxygens_on_Hf": 0.76}}, "Si_O_Si_bridges": 40, "oxygens_on_one_Si": 16, "O_O_bonds": 0}, "structure_from_the_learned_potentials": {"cell_angstrom": [10.5, 10.5, 29.0], "elements": "O O O O O O O O O Si O O Si Si O Si Si Si O O O O O O O Si O O O O O Si O O O O O O O O O O Si Si Si O Si O O O Si O O O Si Si O O Si Si Si O Si O Si Si O O Si O Si Si O Hf O O O O O O O Hf Hf O O O Hf Hf O Hf O O O Hf Hf O Hf O O O Hf O O O O O O Hf O O O O Hf O O Hf O Hf Hf O O O O Hf O Hf O O O O O Hf O Hf Hf O Hf Hf O Hf O Hf O O Al O Eu O Eu O O O Al O O Al O O Al O O Eu Eu O", "tags": "10010001001010111010110111011000110111100011001000000010111011111011000022212112122111212112221111111212121121222111112212211211122222122122212211111111111111111111", "positions_angstrom": [[4.445, 2.999, 8.851], [7.977, 2.748, 6.966], [0.426, 9.484, 7.548], [2.475, 0.816, 12.135], [2.584, 2.646, 5.838], [4.185, 0.449, 6.3], [9.515, 9.741, 5.362], [1.551, 5.574, 9.932], [2.039, 4.202, 7.865], [7.746, 1.691, 8.162], [0.283, 1.065, 10.724], [6.371, 1.012, 7.705], [3.213, 1.922, 9.151], [0.568, 9.525, 5.922], [7.338, 8.7, 15.438], [5.096, 4.419, 9.357], [1.628, 5.944, 11.488], [9.56, 9.828, 8.336], [6.294, 10.471, 10.499], [1.297, 8.131, 5.425], [8.54, 6.068, 10.257], [3.947, 0.623, 9.724], [8.597, 4.931, 5.725], [8.634, 7.541, 12.461], [7.585, 2.106, 9.722], [5.363, 2.05, 18.858], [0.085, 3.268, 6.337], [8.809, 6.373, 15.123], [5.309, 4.489, 13.41], [8.351, 9.051, 7.581], [9.152, 0.88, 8.166], [5.559, 10.349, 6.958], [8.354, 2.204, 17.67], [0.117, 5.853, 12.066], [2.138, 6.81, 7.6], [2.287, 2.644, 10.27], [9.688, 9.389, 9.899], [6.702, 2.264, 12.125], [2.758, 5.034, 12.266], [9.245, 4.48, 8.308], [2.243, 1.184, 7.991], [7.773, 6.522, 7.676], [9.01, 6.164, 11.788], [3.576, 8.07, 12.051], [9.147, 3.828, 6.8], [1.614, 5.299, 5.542], [7.561, 10.265, 15.947], [8.038, 7.598, 5.339], [1.598, 0.23, 5.589], [6.657, 4.666, 8.935], [1.607, 3.85, 6.346], [4.051, 5.562, 8.858], [10.165, 6.702, 6.705], [6.602, 9.758, 5.818], [7.219, 1.204, 11.044], [1.216, 6.734, 6.265], [0.851, 2.785, 12.644], [7.725, 3.61, 14.58], [4.961, 9.894, 9.768], [2.69, 1.112, 6.422], [4.4, 5.226, 12.308], [2.161, 7.473, 11.522], [9.895, 10.315, 11.23], [4.307, 8.824, 10.818], [1.482, 1.883, 11.456], [8.066, 5.465, 8.856], [5.083, 4.612, 10.966], [8.473, 0.401, 11.73], [8.619, 6.443, 6.303], [5.19, 9.317, 8.19], [2.451, 5.576, 8.613], [8.099, 9.102, 5.969], [5.519, 3.889, 21.844], [4.049, 7.39, 23.231], [2.754, 2.143, 23.606], [7.294, 5.705, 20.033], [5.196, 9.139, 23.657], [0.082, 4.308, 15.026], [3.031, 8.9, 13.398], [8.049, 3.891, 21.654], [7.746, 4.796, 17.149], [6.636, 5.639, 22.134], [1.385, 2.142, 22.131], [1.669, 2.083, 19.786], [1.627, 5.654, 20.044], [3.061, 3.303, 14.919], [1.386, 9.141, 22.129], [0.21, 2.162, 18.362], [10.447, 2.139, 23.658], [2.976, 0.293, 19.466], [4.842, 0.576, 18.388], [2.754, 9.144, 23.604], [2.753, 5.646, 23.605], [4.049, 0.389, 23.234], [7.119, 2.873, 16.375], [6.706, 1.987, 19.803], [2.898, 4.115, 19.536], [7.363, 10.146, 17.599], [0.441, 8.858, 16.091], [6.779, 7.453, 18.019], [7.081, 6.479, 16.327], [2.799, 7.391, 21.646], [1.362, 0.454, 14.654], [5.194, 5.639, 23.656], [4.112, 5.655, 19.246], [8.004, 5.642, 23.61], [5.401, 5.624, 15.922], [3.628, 4.752, 16.079], [0.269, 3.892, 21.844], [4.538, 8.549, 16.695], [0.27, 7.392, 21.844], [10.448, 9.141, 23.657], [9.3, 7.391, 23.236], [6.658, 1.048, 15.579], [10.267, 4.091, 18.431], [8.119, 7.478, 19.558], [6.868, 9.184, 19.976], [0.382, 8.892, 18.375], [4.048, 3.889, 23.234], [8.049, 0.391, 21.652], [4.101, 8.95, 19.543], [8.005, 2.143, 23.611], [8.051, 7.39, 21.652], [1.264, 2.684, 14.595], [9.668, 7.131, 18.227], [6.636, 2.141, 22.136], [1.88, 7.449, 17.899], [4.096, 2.424, 19.761], [0.143, 9.606, 12.529], [2.799, 0.392, 21.648], [5.521, 0.391, 21.844], [9.302, 0.39, 23.235], [0.27, 0.391, 21.84], [1.384, 5.643, 22.13], [2.974, 7.241, 19.584], [5.196, 2.14, 23.661], [6.637, 9.141, 22.134], [8.337, 0.352, 19.382], [5.523, 7.39, 21.843], [9.299, 3.89, 23.238], [8.005, 9.144, 23.609], [5.596, 9.136, 18.189], [2.796, 3.891, 21.65], [10.446, 5.641, 23.659], [6.848, 3.729, 13.004], [8.322, 4.897, 12.643], [0.477, 5.629, 17.089], [4.555, 6.85, 12.498], [8.249, 3.872, 19.329], [9.96, 0.181, 17.89], [1.619, 9.129, 20.017], [5.487, 3.048, 17.586], [1.759, 10.149, 13.144], [2.385, 6.167, 15.612], [0.465, 1.977, 16.348], [9.053, 4.791, 14.353], [2.374, 4.182, 17.584], [9.052, 0.036, 15.304], [0.19, 0.204, 16.066], [9.4, 9.155, 19.788], [9.441, 1.924, 19.913], [9.245, 8.458, 14.264], [2.672, 8.323, 15.828], [1.966, 10.442, 17.824]]}, "structure_after_r2SCAN": {"cell_angstrom": [10.5, 10.5, 29.0], "elements": "O O O O O O O O O Si O O Si Si O Si Si Si O O O O O O O Si O O O O O Si O O O O O O O O O O Si Si Si O Si O O O Si O O O Si Si O O Si Si Si O Si O Si Si O O Si O Si Si O Hf O O O O O O O Hf Hf O O O Hf Hf O Hf O O O Hf Hf O Hf O O O Hf O O O O O O Hf O O O O Hf O O Hf O Hf Hf O O O O Hf O Hf O O O O O Hf O Hf Hf O Hf Hf O Hf O Hf O O Al O Eu O Eu O O O Al O O Al O O Al O O Eu Eu O", "tags": "10010001001010111010110111011000110111100011001000000010111011111011000022212112122111212112221111111212121121222111112212211211122222122122212211111111111111111111", "positions_angstrom": [[4.442, 2.992, 8.811], [7.977, 2.748, 6.966], [0.426, 9.484, 7.548], [2.495, 0.852, 12.187], [2.584, 2.646, 5.838], [4.185, 0.449, 6.3], [9.515, 9.741, 5.362], [1.545, 5.571, 9.928], [2.039, 4.202, 7.865], [7.746, 1.691, 8.162], [0.345, 1.011, 10.682], [6.371, 1.012, 7.705], [3.222, 1.915, 9.148], [0.568, 9.525, 5.922], [7.405, 8.655, 15.47], [5.096, 4.405, 9.334], [1.628, 5.927, 11.487], [9.56, 9.828, 8.336], [6.319, 10.452, 10.484], [1.297, 8.131, 5.425], [8.552, 6.056, 10.252], [3.962, 0.62, 9.724], [8.597, 4.931, 5.725], [8.611, 7.508, 12.448], [7.585, 2.106, 9.722], [5.412, 1.937, 18.86], [0.085, 3.268, 6.337], [8.856, 6.288, 15.113], [5.291, 4.45, 13.402], [8.351, 9.051, 7.581], [9.152, 0.88, 8.166], [5.559, 10.349, 6.958], [8.512, 2.168, 17.56], [0.117, 5.84, 12.074], [2.138, 6.81, 7.6], [2.309, 2.639, 10.277], [9.686, 9.362, 9.886], [6.691, 2.219, 12.128], [2.758, 5.01, 12.254], [9.245, 4.48, 8.308], [2.243, 1.184, 7.991], [7.773, 6.522, 7.676], [9.004, 6.134, 11.786], [3.617, 8.036, 12.026], [9.147, 3.828, 6.8], [1.614, 5.299, 5.542], [7.619, 10.222, 15.984], [8.038, 7.598, 5.339], [1.598, 0.23, 5.589], [6.657, 4.666, 8.935], [1.607, 3.85, 6.346], [4.051, 5.562, 8.858], [10.165, 6.702, 6.705], [6.602, 9.758, 5.818], [7.239, 1.185, 11.038], [1.216, 6.734, 6.265], [0.799, 2.743, 12.624], [7.714, 3.552, 14.546], [4.977, 9.887, 9.763], [2.69, 1.112, 6.422], [4.4, 5.181, 12.278], [2.184, 7.448, 11.526], [9.927, 10.289, 11.204], [4.324, 8.806, 10.795], [1.49, 1.872, 11.448], [8.066, 5.465, 8.856], [5.073, 4.536, 10.95], [8.515, 0.4, 11.709], [8.619, 6.443, 6.303], [5.19, 9.317, 8.19], [2.451, 5.576, 8.613], [8.099, 9.102, 5.969], [5.56, 3.793, 21.811], [4.09, 7.294, 23.198], [2.795, 2.047, 23.573], [7.282, 5.658, 20.03], [5.237, 9.043, 23.624], [0.071, 4.16, 14.988], [3.105, 8.886, 13.358], [8.09, 3.795, 21.621], [7.787, 4.756, 17.092], [6.677, 5.543, 22.101], [1.426, 2.046, 22.098], [1.718, 1.921, 19.661], [1.697, 5.558, 20.027], [3.006, 3.283, 14.83], [1.427, 9.045, 22.096], [0.191, 2.126, 18.331], [10.488, 2.043, 23.625], [2.99, 0.155, 19.405], [4.859, 0.474, 18.386], [2.796, 9.048, 23.57], [2.794, 5.55, 23.572], [4.09, 0.293, 23.201], [7.19, 2.814, 16.356], [6.763, 1.831, 19.79], [2.974, 4.051, 19.485], [7.43, 10.106, 17.637], [0.393, 8.742, 16.15], [6.863, 7.391, 17.997], [7.096, 6.432, 16.3], [2.84, 7.295, 21.613], [1.394, 0.285, 14.671], [5.235, 5.543, 23.623], [4.19, 5.573, 19.317], [8.044, 5.546, 23.577], [5.435, 5.546, 15.912], [3.622, 4.769, 15.925], [0.31, 3.796, 21.811], [4.688, 8.412, 16.696], [0.311, 7.296, 21.81], [10.488, 9.045, 23.624], [9.341, 7.295, 23.203], [6.69, 0.982, 15.604], [10.345, 4.05, 18.429], [8.158, 7.395, 19.551], [6.918, 9.085, 19.97], [0.415, 8.756, 18.366], [4.089, 3.793, 23.201], [8.09, 0.295, 21.619], [4.158, 8.83, 19.52], [8.046, 2.047, 23.578], [8.092, 7.294, 21.619], [1.261, 2.563, 14.563], [9.702, 7.034, 18.251], [6.678, 2.045, 22.103], [1.925, 7.341, 17.903], [4.156, 2.378, 19.744], [0.197, 9.574, 12.482], [2.84, 0.296, 21.615], [5.562, 0.295, 21.811], [9.343, 0.294, 23.202], [0.311, 0.295, 21.807], [1.425, 5.547, 22.097], [3.029, 7.14, 19.575], [5.237, 2.044, 23.628], [6.678, 9.045, 22.101], [8.416, 0.243, 19.424], [5.564, 7.294, 21.81], [9.34, 3.794, 23.205], [8.046, 9.048, 23.576], [5.669, 9.057, 18.205], [2.838, 3.795, 21.617], [10.487, 5.545, 23.626], [6.836, 3.696, 12.985], [8.317, 4.854, 12.623], [0.489, 5.6, 16.988], [4.598, 6.803, 12.431], [8.241, 3.813, 19.283], [10.085, 0.093, 17.93], [1.665, 9.048, 19.989], [5.642, 2.941, 17.619], [1.81, 10.097, 13.11], [2.423, 6.218, 15.515], [0.613, 1.868, 16.369], [9.058, 4.707, 14.324], [2.516, 4.227, 17.518], [9.109, 0.021, 15.355], [0.246, 0.106, 16.121], [9.452, 9.048, 19.794], [9.466, 1.847, 19.895], [9.321, 8.418, 14.265], [2.739, 8.452, 15.858], [2.128, 10.145, 17.704]]}, "run_times": ["melt and quench of 2 cells with the learned potential PET-MAD, 64 runs (164 atoms): 2,429 to 6,359 s each on 4 vCPUs (AMD EPYC, Intel Xeon).", "r²SCAN relaxation in VASP, 128 runs (164 atoms): 1,006 to 4,947 s each on 16 vCPUs (AMD EPYC, Intel Xeon).", "HSE06 single point in VASP, 4 runs (164 atoms): 1,212 to 1,855 s each on 16 vCPUs (AMD EPYC)."]}